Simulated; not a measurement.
{"formula": "Ti3IrPtIn3", "space_group": "P-6", "property": "surface energy and work function", "of": {"face": "(1 0 -1 0)", "terminations": ["TiIn, with In at 1.52 Å and Ir at 2.13 Å beneath it as cut", "In, with Pt at 0.66 Å beneath it as cut"]}, "method": {"name": "r²SCAN on a slab", "program": "dft", "known_error": "In our r²SCAN tests on four faces of Fe and Ni, work functions were 0.25 to 1.0 eV too low, and Fe's mean surface energy matched measurement; other magnets' are untested."}, "notes": ["The slab was started in the crystal's magnetic order, and no other was tried at the face.", "The surface stress is rough: in our test on one face of a metal, it went from 0.8 to 1.9 N/m with the mesh and the thickness.", "The moments are sizes, for each element's outermost atoms, however deep those lie. Each is within a sphere whose radius is about 0.4 of its atom's shortest bond, so a change in that bond at the face changes the value by that alone.", "The cut breaks 17.9 Ti–In (3.05 to 3.06 Å), 9.0 In–In (3.02 Å), 9.0 Ti–Pt (2.75 Å) and 4.5 Pt–In (2.88 Å) bonds per nm², for the two new faces together.", "The slab's two sides differ, so its energy and stress are their means, and any pair of numbers is in the order of the terminations.", "The slab is bare and stoichiometric. A learned potential (PET-OMat) chose its cut and starting positions, from which r²SCAN relaxed it, with its middle held. A reconstruction may have been missed, and no other thickness was tried.", "The values leave out spin–orbit coupling."], "caution": "The crystal's structure or ground state is in some doubt; see the notes after the results.", "structure": {"cell": {"a": 7.389, "c": 3.025}, "sites": [["Ti", "3j", 0.0744, 0.3245, 0], ["Ir", "1b", 0, 0, 0.5], ["Pt", "1d", "1/3", "2/3", 0.5], ["In", "3k", 0.4316, 0.3361, 0.5]], "relaxed_in": "r²SCAN", "starting_structure": "a calculated one from the Open Quantum Materials Database", "slab": {"atoms": 16, "thickness_A": 12.8, "surface_cell": {"a": 3.02, "b": 7.37, "gamma": 90.0}}}, "values": {"mean_surface_energy_J_per_m2": 1.43, "work_function_eV": [4.08, 4.52], "mean_tensile_surface_stress_averaged_over_directions_N_per_m": 1.3, "outer_atoms_move_out_from_slab_middle_A": [{"In": 0.1, "Ti": -0.27}, {"In": 0.04}], "moment_within_spheres_of_topmost_atoms_μB": [{"Ti": 0.41}, {"Ti": 0.23}], "their_moment_within_spheres_in_the_crystal_μB": [{"Ti": 0.37}, {"Ti": 0.34}]}, "ground_state": {"method": "r²SCAN", "program": "dft", "energy_above_hull_meV_per_atom": 2, "magnetic_order": "ferrimagnetic", "kind_of_order_is_decided_in_this_method": false}, "notes_on_the_results": {"notes": ["Another cut of this face gives 1.5 J/m², as the mean of its two sides.", "The remaining notes are on the crystal's structure and ground state.", "DFT often gives a metal weak moments that the real one lacks, so this one's may not be real.", "In its magnetic order, a distortion strains the crystal by up to 0.3% and shifts atoms by up to 0.03 Å, which is averaged out in the structure that is given."]}, "run_times": {"this_property": ["The learned potential PET-OMat, first guess at the structure, which DFT may not use (8 atoms): 11 s on 4 vCPUs (AMD EPYC).", "The learned potential PET-OMat, screening and relaxations of candidate slabs, 3 runs (at most 96 atoms): from 50 s (1 face) to 2.9 min (10 faces) on 16 vCPUs (AMD EPYC), summing to 4.7 min.", "r²SCAN relaxation in a fixed cell, 6 runs (spin-polarised, cell with vacuum): from 1.7 min (16 atoms, 60 k-points, 6 steps) to 33 min (48 atoms, 24 k-points, 6 steps) on 16 vCPUs (Intel Xeon), summing to 62 min.", "r²SCAN single point, 12 runs (spin-polarised): from 59 s (8 atoms, 1,584 k-points) to 13 min (64 atoms, 40 k-points, cell with vacuum) on 16 vCPUs, summing to 56 min.", "Together these used 33 vCPU-hours.", "These runs were for 6 cuts of its faces together."]}}